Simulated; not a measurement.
{"formula": "CuSnF6", "space_group": "P-1", "property": "electric field gradients and quadrupole couplings", "method": {"name": "r²SCAN", "program": "dft", "known_error": "In our tests on 74 crystals, none a known magnet or with a U, 83 quadrupole couplings lay typically 10% from the measured ones, but small ones can be far off, and in four salts with nearly degenerate d orbitals Fe's Mössbauer splittings were mostly 1.6 to 3 times too large."}, "notes": ["The gradients are for atoms at rest. Vzz is the tensor's principal value of largest size. A coupling is the size of eQVzz/h, for the isotope's tabulated quadrupole moment Q (Stone, IAEA, INDC(NDS)-0833, 2021). A site's number counts its element's sites in the structure's order.", "Spin–orbit coupling is left out, which can move the gradients at and beside Sn. In our tests it moved some heavy elements' by next to nothing, and Bi's in Bi₂Se₃ by over half.", "The gradients are those of the magnetic state, whose order, uneven filling of the orbitals or slight distortion can give a site a gradient or an asymmetry that the structure's symmetry forbids. Where it makes a site's atoms differ, the largest is given. An NQR line leaves out the hyperfine field of that order, which would split it.", "The remaining notes are on the crystal's structure and ground state.", "r²SCAN can choose the wrong magnetic order, or give one to a crystal that really has none."], "caution": "The crystal's structure or ground state is in some doubt; see the notes after the results.", "structure": {"cell": {"a": 5.023, "b": 5.081, "c": 5.404, "alpha": 63.18, "beta": 89.67, "gamma": 62.08}, "sites": [["Cu", "1a", 0, 0, 0], ["Sn", "1f", 0.5, 0, 0.5], ["F", "2i", 0.1212, 0.1247, 0.2484], ["F", "2i", 0.2434, 0.1371, 0.7518], ["F", "2i", 0.4057, 0.4703, 0.2645]], "relaxed_in": "r²SCAN", "starting_structure": "a measured one from the Crystallography Open Database"}, "values": {"sites": {"Cu": {"Vzz_1e21_V_per_m2": -26.4, "asymmetry": 0.02, "Vzz_axis": "at 88° to its shortest bond (to F)", "isotope": "63Cu", "quadrupole_coupling_size_MHz": 140, "highest_NQR_line_MHz": 70.1}, "Sn": {"Vzz_1e21_V_per_m2": -9.97, "asymmetry": 0.08}, "F1": {"Vzz_1e21_V_per_m2": 14.6, "asymmetry": 0.3}, "F2": {"Vzz_1e21_V_per_m2": 14.3, "asymmetry": 0.28}, "F3": {"Vzz_1e21_V_per_m2": 14.3, "asymmetry": 0.15}}}, "ground_state": {"method": "r²SCAN", "program": "dft", "energy_above_hull_meV_per_atom": 0, "magnetic_order": "antiferromagnetic"}, "notes_on_the_results": {"notes": ["By Löwdin's projections, Cu's d orbitals hold 9.14 electrons, and dxy + dx²−y² − (dxz + dyz)/2 − dz² is −0.78, with z along the axis of Vzz. These counts move charge from anions to cations, so they compare only between sites with like neighbours, and to about 0.03 electron. A positive imbalance makes Vzz more positive, but uneven p orbitals, which aren't counted, often outweigh it.", "The remaining notes are on the crystal's structure and ground state.", "Without a U, the gap in r²SCAN of a compound with moments on an open d shell can be several times too narrow."]}, "run_times": {"this_property": ["r²SCAN single point with electric field gradients (16 atoms, 192 k-points, spin-polarised): 18 s on 16 vCPUs (AMD EPYC).", "r²SCAN single point (16 atoms, 192 k-points, spin-polarised): 26 s on 16 vCPUs (AMD EPYC).", "Together these used 12 vCPU-minutes."]}}